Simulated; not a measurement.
{"reaction": "Sc(nPr)3 → ScH(nPr)2 + propene", "what": "β-Hydride elimination from nPr in tripropylscandium, in the gas", "ligands": {"nPr": "propyl"}, "about": "Each species is calculated as one uncharged molecule in vacuum, in its lowest form found, whatever its form in a real solid, liquid or vapour. Molecules are chosen to fill series, and some have never been made.", "series": ["β-Hydride elimination from nPr in M(nPr)3, in the gas", "β-Hydride elimination from X in ScX3, in the gas"], "method": {"program": "The DFT code, in Gaussian basis sets, with all electrons and scalar relativity (X2C).", "structures": "Shapes, conformers and spins were searched with the learned potential OrbMol-v2. The lowest few of each spin were then relaxed in PBE0-D3(BJ), which also gave the harmonic vibrations. That used x2c-TZVPPall on C and H, and the energies' basis on other atoms.", "energies": "Single points on those structures, each with a search for lower electronic states, in x2c-TZVPPall (quadruple zeta from K on) with added diffuse functions, and with no counterpoise correction. Open shells are unrestricted, and so is a singlet where that lowers it. Each species has the spin that is lowest in ωB97M-V, which is the main method. ωB97M(2) is a double hybrid.", "CCSD(T)": "On restricted Hartree–Fock orbitals, in x2c-TZVPPall, plus MP2's change on going to x2c-QZVPPall with added diffuse functions. Hf to Hg instead have cc-pwCVTZ-PP and cc-pwCVQZ-PP, with core potentials. The valence is correlated, with any shells just under it, and the rest is frozen. It isn't extrapolated to a complete basis.", "thermal_terms": "An ideal gas at 1 bar, of rigid rotors with PBE0-D3(BJ)'s unscaled harmonic vibrations. The entropy of modes under about 100 cm⁻¹ is damped by Grimme's formula. Only one conformer counts, so entropies and free energies of floppy molecules are rough. All the methods share these terms, and the spin–orbit shift.", "charges_and_bond_orders": "Intrinsic charges and spin populations come from the DFT code's own form of intrinsic atomic orbitals, and bond orders are Wiberg–Mayer indices in similar orbitals.", "spin_orbit_coupling": "Only degenerate radicals' first-order lowering is counted, from their PBE0 orbitals, or for a free atom from the DFT code's built-in PBE atom."}, "check_against_measurements": "This kind of step is unchecked, as the check had no such case. On 16 measured enthalpies of reductive elimination (of H2, CH4, SiH4 or a halogen, mostly from groups 13 and 14), ωB97M-V is off by a mean of 11 kJ/mol (3.7%), and passes the marks that were set beforehand.", "check_of_the_search": "Of 139 random reactions that were searched again, with 2.5 times the effort and other random starts, 0 of 263 species and 2 of 32 saddles came out over 4 kJ/mol lower. The largest fall in a barrier was 41 kJ/mol (13%). The reaction enthalpies moved by a mean of 0.1 kJ/mol (0.04%). That leaves out 1 whose repeat hadn't ended.", "products_less_reactants": {"enthalpy_at_298_K_kJ_per_mol": {"ωB97M-V": 105.0, "PBE0-D3(BJ)": 116.9, "r²SCAN-D4": 112.9, "ωB97M(2)": 108.5, "CCSD(T)": 108.2}, "agreement": "The 5 values agree on its sign. They span 12 kJ/mol, or 11% of ωB97M-V's.", "its_parts_kJ_per_mol": {"ωB97M-V electronic energy": 121.7, "spin–orbit shift": 0.0, "PBE0-D3(BJ) zero-point energy": -17.2, "heating to 298 K": 0.5}, "PBE0-D3(BJ)_entropy_at_298_K_J_per_mol_K": 170, "ωB97M-V_Gibbs_energy_at_1_bar_kJ_per_mol": {"298 K": 54, "500 K": 17, "700 K": -20}, "D3(BJ)_dispersion's_part_of_PBE0's_value_kJ_per_mol": 17.9}, "barrier": {"path": "One step, in the reactant's spin, in which a hydrogen moves from the ligand's β carbon to the centre, through a four-membered ring. No other mechanism was searched, and one may be faster.", "search": "It's the lowest found in 48 tries with the learned potential OrbMol-v2, refined in PBE0-D3(BJ). Only the potential's own saddle, which lies close by, was followed downhill to both sides.", "check_against_measurements": "This reaction counts as unchecked, as the check had too few cases like it. A check on 9 measured activation energies (of β-hydride elimination from alkyls of B, Al and Ga, and of the decay of SiH4, Si2H6 and GeH4) missed its marks, as only 5 gave a saddle in PBE0. With ωB97M-V added for such saddles, 9 of the same cases give one, and ωB97M-V is off by a mean of 10 kJ/mol (6.3%), and most on Si2H6, whose saddle lies under its products. Its changes between like molecules are 83% off, and too few are clear for a verdict.", "notes": ["In enthalpy the saddle lies below the separate products, so parting those takes more than this barrier."], "from_the_separate_reactants_to_the_saddle_without_tunnelling": {"enthalpy_at_298_K_kJ_per_mol": {"ωB97M-V": 72.7, "PBE0-D3(BJ)": 75.4, "r²SCAN-D4": 71.2, "ωB97M(2)": 77.4, "CCSD(T)": 76.6}, "agreement": "The 5 values agree on its sign. They span 6 kJ/mol, or 9% of ωB97M-V's.", "its_parts_kJ_per_mol": {"ωB97M-V electronic energy": 86.8, "spin–orbit shift": 0.0, "PBE0-D3(BJ) zero-point energy": -14.9, "heating to 298 K": 0.7}, "PBE0-D3(BJ)_entropy_at_298_K_J_per_mol_K": 5, "ωB97M-V_Gibbs_energy_at_1_bar_kJ_per_mol": {"298 K": 71, "500 K": 71, "700 K": 72}, "D3(BJ)_dispersion's_part_of_PBE0's_value_kJ_per_mol": 3.5}, "saddle_in_PBE0-D3(BJ)": {"imaginary_wavenumber_cm⁻¹": 345, "breaking": [{"bond": "C–H", "length_Å": 1.981, "order": 0.2}, {"bond": "Sc–C", "length_Å": 2.4, "order": 0.31}], "forming": [{"bond": "Sc–H", "length_Å": 1.883, "order": 0.55}], "moving_hydrogen's_intrinsic_charge_e": -0.34, "centre's_intrinsic_charge_e": 1.26, "atoms_Å": "Sc 0.000 0.000 0.000; C 0.857 -2.252 2.556; C -0.401 -1.868 1.848; C -1.032 -0.677 2.058; H 1.472 -1.380 2.782; H 1.447 -2.957 1.974; H 0.591 -2.725 3.507; H 0.475 -1.820 0.072; H -0.955 -2.677 1.389; H -2.063 -0.525 1.751; H -0.579 0.084 2.688; C 0.572 0.906 -3.170; C -0.382 -0.072 -2.501; C -1.379 0.596 -1.567; H 0.016 1.566 -3.839; H 1.343 0.397 -3.750; H 1.072 1.541 -2.434; H 0.252 -0.841 -1.957; H -0.852 -0.716 -3.250; H -1.544 1.642 -1.831; H -2.341 0.076 -1.550; C -0.139 3.088 1.312; C 1.104 2.888 0.456; C 1.599 1.443 0.497; H -0.479 4.126 1.313; H -0.980 2.485 0.947; H 0.052 2.801 2.350; H 0.865 3.172 -0.575; H 1.872 3.601 0.783; H 1.967 1.211 1.509; H 2.467 1.310 -0.164"}}, "rates": {"method": "Transition-state theory for this one path, with no tunnelling or recrossing. It's capped where the step or its reverse would outrun the collisions of hard spheres 5 Å across. It's the forward rate alone, in the high-pressure limit, so a small molecule at a reactor's pressure can be far slower, and a surface far faster. The rates aren't checked against measurements, and an error of 10 kJ/mol changes one 8-fold at 300 °C. The methods share their entropies, whose error can be tenfold too, and isn't in the spread.", "200 °C": {"log10_of_the_rate_per_s": {"ωB97M-V": 5.1, "PBE0-D3(BJ)": 4.8, "r²SCAN-D4": 5.3, "ωB97M(2)": 4.6, "CCSD(T)": 4.7}, "spread_across_methods_in_powers_of_ten": 0.7, "in_ωB97M-V": {"set_by": "the saddle", "ΔH_kJ_per_mol": 73, "log10_of_the_prefactor_of_exp(−ΔH/RT)_per_s": 13.2}}, "300 °C": {"log10_of_the_rate_per_s": {"ωB97M-V": 6.6, "PBE0-D3(BJ)": 6.3, "r²SCAN-D4": 6.7, "ωB97M(2)": 6.1, "CCSD(T)": 6.2}, "spread_across_methods_in_powers_of_ten": 0.6, "in_ωB97M-V": {"set_by": "the saddle", "ΔH_kJ_per_mol": 73, "log10_of_the_prefactor_of_exp(−ΔH/RT)_per_s": 13.2}}, "400 °C": {"log10_of_the_rate_per_s": {"ωB97M-V": 7.6, "PBE0-D3(BJ)": 7.4, "r²SCAN-D4": 7.7, "ωB97M(2)": 7.2, "CCSD(T)": 7.3}, "spread_across_methods_in_powers_of_ten": 0.5, "in_ωB97M-V": {"set_by": "the saddle", "ΔH_kJ_per_mol": 73, "log10_of_the_prefactor_of_exp(−ΔH/RT)_per_s": 13.2}}}, "species": [{"species": "Sc(nPr)3", "name": "tripropylscandium", "formula": "C9H21Sc", "spin": "singlet", "starts_relaxed": {"by the learned potential": 56, "by DFT, until clearly higher": 2}, "in_PBE0-D3(BJ)": {"bonds_to_the_centre": [{"ligand": "nPr", "count": 3, "distances_Å": {"Sc–C": 2.189}, "bond_order": 0.71, "relaxed_force_constant_N_per_m": 158, "ligand's_intrinsic_charge_e": -0.42}], "angles_degrees": {"C–Sc–C": [118, 120, 122]}, "centre's_charge_e": {"intrinsic": 1.24, "Bader": 1.83}, "dipole_moment_D": 0.59, "highest_filled_level_eV": -5.83, "orbital_gap_eV": 5.34, "zero_point_energy_kJ_per_mol": 721.2, "entropy_at_298_K_J_per_mol_K": 518, "strongest_harmonic_infrared_bands_[cm⁻¹,km/mol]": [[548, 109], [569, 91], [2630, 143], [3041, 84], [3057, 73]], "atoms_Å": "Sc 0.000 0.000 0.000; C 1.115 -2.686 2.284; C 0.262 -2.345 1.072; C -0.929 -1.442 1.360; H 1.446 -1.774 2.785; H 2.003 -3.262 2.015; H 0.529 -3.266 2.999; H 0.998 -1.882 0.343; H -0.039 -3.257 0.550; H -1.879 -1.895 1.074; H -0.977 -1.184 2.420; C 0.841 -1.017 -2.575; C -0.642 -0.925 -2.226; C -1.047 0.496 -1.852; H 1.052 -0.409 -3.456; H 1.161 -2.042 -2.766; H 1.506 -0.620 -1.787; H -0.848 -1.623 -1.379; H -1.234 -1.374 -3.030; H -0.683 1.213 -2.591; H -2.133 0.593 -1.763; C 0.236 2.113 2.079; C 0.962 2.163 0.740; C 1.886 0.966 0.541; H -0.483 2.926 2.191; H -0.317 1.173 2.232; H 0.957 2.164 2.896; H 0.189 2.203 -0.075; H 1.448 3.136 0.618; H 2.432 0.732 1.457; H 2.606 1.146 -0.262"}}, {"species": "ScH(nPr)2", "name": "hydridodipropylscandium", "formula": "C6H15Sc", "spin": "singlet", "starts_relaxed": {"by the learned potential": 32, "by DFT, until clearly higher": 3}, "in_PBE0-D3(BJ)": {"bonds_to_the_centre": [{"ligand": "H", "count": 1, "distances_Å": {"Sc–H": 1.863}, "bond_order": 0.74, "relaxed_force_constant_N_per_m": 122, "ligand's_intrinsic_charge_e": -0.44}, {"ligand": "nPr", "count": 2, "distances_Å": {"Sc–C": 2.168}, "bond_order": 0.73, "relaxed_force_constant_N_per_m": 166, "ligand's_intrinsic_charge_e": -0.38}], "angles_degrees": {"C–Sc–C": [119], "C–Sc–H": [117, 124]}, "centre's_charge_e": {"intrinsic": 1.21, "Bader": 1.84}, "dipole_moment_D": 1.65, "highest_filled_level_eV": -6.1, "orbital_gap_eV": 5.33, "zero_point_energy_kJ_per_mol": 494.7, "entropy_at_298_K_J_per_mol_K": 424, "strongest_harmonic_infrared_bands_[cm⁻¹,km/mol]": [[284, 116], [337, 69], [458, 75], [610, 246], [1463, 513]], "atoms_Å": "Sc 0.000 0.000 0.000; H 1.301 0.773 -1.087; C 0.018 1.277 2.534; C -0.481 2.011 1.292; C -1.637 1.274 0.627; H -0.771 1.239 3.287; H 0.902 1.745 2.966; H 0.279 0.216 2.355; H 0.376 2.109 0.574; H -0.681 3.058 1.537; H -2.105 1.878 -0.156; H -2.394 0.970 1.353; C -0.151 -2.183 -1.815; C -0.889 -2.204 -0.480; C 0.071 -2.053 0.695; H -0.831 -2.204 -2.668; H 0.503 -1.301 -1.950; H 0.523 -3.039 -1.875; H -1.643 -1.368 -0.471; H -1.550 -3.074 -0.431; H 0.948 -2.690 0.575; H -0.415 -2.277 1.647"}}, {"species": "propene", "name": "propene", "formula": "C3H6", "smiles": "C=CC", "spin": "singlet"}], "run_times": ["search over shapes, conformers and spins, with the learned potential OrbMol-v2, 3 runs (9 to 31 atoms): 18 to 209 s each on 4 vCPUs (AMD EPYC, Intel Xeon).", "PBE0-D3(BJ) relaxations and vibrations, in the DFT code (31 atoms): 395 s on 16 vCPUs (AMD EPYC).", "single points in four functionals, with PBE0's charges and bond orders, in the DFT code, 2 runs (31 atoms): 151 to 195 s each on 16 vCPUs (AMD EPYC).", "PBE0-D3(BJ) relaxations and vibrations, in the DFT code (22 atoms): 270 s on 8 vCPUs (AMD EPYC).", "single points in four functionals, with PBE0's charges and bond orders, in the DFT code (22 atoms): 130 s on 8 vCPUs (AMD EPYC).", "PBE0-D3(BJ) relaxations and vibrations, in the DFT code (9 atoms): 12 s on 4 vCPUs (AMD EPYC).", "single points in four functionals, with PBE0's charges and bond orders, in the DFT code (9 atoms): 27 s on 4 vCPUs (AMD EPYC).", "CCSD(T) in a triple-zeta basis, and MP2 in a quadruple-zeta one, in the DFT code, 2 runs (31 atoms): 45 to 46 s each on one H200.", "CCSD(T) in a triple-zeta basis, and MP2 in a quadruple-zeta one, in the DFT code (22 atoms): 345 s on 32 vCPUs (Intel Xeon).", "CCSD(T) in a triple-zeta basis, and MP2 in a quadruple-zeta one, in the DFT code (9 atoms): 7 s on 8 vCPUs (AMD EPYC).", "search for the saddle point, with the learned potential OrbMol-v2 (31 atoms): 922 s on 4 vCPUs (AMD EPYC).", "PBE0-D3(BJ) saddle search and vibrations, in the DFT code (31 atoms): 176 s on 16 vCPUs (AMD EPYC)."]}